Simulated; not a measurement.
{"fragment": "CH2CHN(CH2)CH2", "formula": "C4H7N", "face": "Ni₂Al₃(10-11)", "about": "Part of a network of reactions for the thermal atomic layer deposition of Ni2Al3 on itself. The slab was cut from the crystal at rev-vdW-DF2's lattice (a = 4.023, c = 4.895 Å), and is 8.5 Å thick, with its lowest 56% of atoms held and Al outermost. In rev-vdW-DF2 it had the lowest surface energy of 27 endings of 9 low-index faces that aren't polar, each in its smallest cell, at chemical potentials midway between those of the film's equilibria with its two neighbouring solids. In rev-vdW-DF2's tests of this slab with Cl, CO and an adatom, a finer k-mesh than the energies' moved an energy of adsorption by up to 0.01 eV (0.9%), a wider cell (where the site was the same) by 0.01 eV (0.9%), and more held layers by 0.04 eV (2.9%), where the percentages are of those energies' mean size.", "method": "Plane-wave PAW DFT. rev-vdW-DF2 made the structures and vibrations, from starts that learned potentials proposed, and r²SCAN+rVV10, optB88-vdW and RPBE are single points on those structures. optB88-vdW is close kin to rev-vdW-DF2, so their agreement shows little, and RPBE has no dispersion, so it binds large fragments too weakly. A star marks what is adsorbed. Each fragment is alone in its cell on a clean face, where a film that grows is crowded and rough. Energies are electronic, with no zero-point energy unless they say so. The slab is Al60Ni30, with its lowest 50 atoms held, in a cell of 1.21 nm² by 25 Å, with a dipole correction. Its k-mesh is 2×2 shifted for structures and 3×3 for energies, which are extrapolated from a Gaussian smearing of 0.2 eV. Each energy had a search for lower electronic states. rev-vdW-DF2's also tested for a magnet, and the other methods have spin only where it found one. Free molecules and solids were relaxed in rev-vdW-DF2 too, in cells and meshes of their own, and each method has one cutoff for them and the slab. Atoms count as bonded within 1.22 times the sum of their covalent radii plus 0.1 Å, and hollows of different stacking aren't told apart. Wavenumbers are with the slab held still, so by the reduced mass the stretch of a bond to one of its atoms is too low, by up to about half where that atom is much the lighter.", "search": "The learned potential PET-MAD relaxed 112 starts, which were made by docking it at random sites. It then tried 96 changes to the lowest. Another learned potential relaxed 144 more starts. DFT relaxed 3 of the proposed structures.", "known_errors": ["Against 9 binding energies of H, O and small molecules on Ru, Rh and Ir, derived from measurements, the mean absolute error was 0.33 eV (29% of the mean size) in rev-vdW-DF2, 0.49 (43%) in r²SCAN+rVV10, 0.33 (29%) in optB88-vdW and 0.29 (25%) in RPBE. In rev-vdW-DF2, all of them were too strong. RPBE's error is mostly that of NH₃ and two alkanes, which it binds too weakly or not at all. In rev-vdW-DF2, 7 differences between them of over 0.2 eV (0.61 on average) were 25% off, and 100% had the right sign. So rev-vdW-DF2 missed our pass mark (0.2 eV and 25%, with differences under 50% off and 85% right in sign). Trends between faces are barely tested. No measured case had a halogen, a precursor or a large ligand, or was on Mo or a compound.", "A random 75 early fragments were searched again, about three times as hard and from another seed. In rev-vdW-DF2 that found a state over 0.1 eV lower (3% of a mean formation energy) in 6 of them, by at most 0.8 eV. The larger ones among them had had about 50 to 65 starts on PET-MAD, where later ones have 112."], "first_starts_that_became_something_else_on_PET-MAD": {"cyclo[CH2CH2N(CHCH2)]*": 3, "CH2CN(CH2)CH2* + H*": 1, "cyclo[CH(CH2)CH2N(CH2)]*": 1}, "formation_energy_eV": {"reaction": "4 CH4(g) + NH3(g) → CH2CHN(CH2)CH2* + 6 H2(g)", "rev-vdW-DF2": 2.92, "r²SCAN+rVV10": 3.4, "optB88-vdW": 2.78, "RPBE": 4.53, "range": "1.75 eV, 51% of their mean size (0.62 eV without RPBE)", "signs": "agree"}, "in_rev-vdW-DF2": {"bonded": "C to 1 Al (×3)", "bonds_to_the_slab_Å": {"C1–Al(s)": [2.12], "C7–Al(s)": [2.07], "C10–Al(s)": [2.08]}, "own_bonds_Å": {"C1–C4": 1.44, "C4–N6": 1.32, "N6–C7": 1.45, "N6–C10": 1.46}, "bader_charge_e": -1.53, "bader_charges_e": {"C1": -0.5, "C4": 0.5, "N6": -1.15, "C7": -0.23, "C10": -0.25}, "work_function_eV": {"clean": 3.87, "with_it": 3.54}, "largest_move_of_a_slab_atom_Å": 0.28, "poses_and_their_eV_above_it_on_the_structures_mesh": [["C to 1 Al (×3)", 0.0], ["C to 1 Al (×3)", 0.21], ["C to 1 Al (×3)", 0.23]], "structure_Å": "C1 0.00 0.00 2.32; H2 -0.79 -0.72 2.57; H3 -0.24 1.00 2.71; C4 1.35 -0.41 2.60; H5 2.13 0.35 2.76; N6 1.79 -1.65 2.53; C7 0.89 -2.74 2.23; H8 -0.07 -2.59 2.74; H9 1.34 -3.67 2.58; C10 3.21 -1.94 2.28; H11 3.47 -2.88 2.78; H12 3.82 -1.13 2.71; Al(s) 0.03 0.09 0.20; Al(s) 0.62 -2.87 0.18; Al(s) 3.48 -1.99 0.22"}, "run_times": ["a search for a fragment's poses with the learned potential PET-MAD (102 atoms): 640 s on 16 vCPUs (AMD EPYC).", "relaxations with a learned potential, and not DFT (102 atoms): 8 s on one shared H100.", "rev-vdW-DF2 relaxation of a slab, 4 runs (90 to 102 atoms): 31 to 180 s each on 16 vCPUs (AMD EPYC, Intel Xeon).", "rev-vdW-DF2 single point on a slab, with a search for lower electronic states, 3 runs (90 to 102 atoms): 43 to 818 s each on 16 vCPUs (Intel Xeon).", "r²SCAN+rVV10 single point on a slab, with a search for lower electronic states, 2 runs (90 to 102 atoms): 135 to 328 s each on 16 vCPUs (AMD EPYC, Intel Xeon).", "optB88-vdW single point on a slab, with a search for lower electronic states, 2 runs (90 to 102 atoms): 32 to 52 s each on 16 vCPUs (AMD EPYC).", "RPBE single point on a slab, with a search for lower electronic states, 2 runs (90 to 102 atoms): 39 to 42 s each on 16 vCPUs (AMD EPYC).", "rev-vdW-DF2 force constants of an adsorbate by finite differences in the DFT code, 2 runs (102 atoms): 445 to 497 s each on 16 vCPUs (AMD EPYC)."]}